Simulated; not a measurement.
{"formula": "SrTaO3", "space_group": "Pnma", "property": "orbital make-up of the electronic states", "method": {"name": "r²SCAN, with Löwdin's projections of the states", "program": "our DFT code", "known_error": "In our tests on 61 crystals, our DFT code and VASP agreed within 0.05 eV on a centre and 1 point on a share nine times in ten, but another choice of orbitals often changes a share by 10 to 60% of itself, and typically moves a centre by 0.1 eV, or by 0.3 for an early metal's d and 0.7 for a metal's p."}, "notes": ["Our DFT code projects the states on free atoms' orbitals, made orthogonal by Löwdin's method, and our own script averages over energy, so counts and shares are approximate.", "A shell's centre is the mean energy of the middle 80% of its filled states, over all its element's atoms, and its marks are the means around their 10% and 90% points. Its count includes its share of the bonds, so a formally empty shell has one too.", "What a shell has below the lowest energy that is counted, as in the 2s bands of N, O and F, is left out, so its count can be short.", "Energies are from the Fermi level, and states are counted down to −12 eV. A shell may have gaps between its marks, so its centre is a mean and needn't be a level. Weight in a distant band can pull a mark far out, and the centre too.", "Densities of states are of both spins, and are converged to about 5%, except beside narrow peaks and in dips. Those at the Fermi level are averaged over about 0.1 eV, so beside a steep edge they take in its tail.", "The rest of the states lies in shells that aren't named, such as most elements' outer s, or in no orbital, as between the atoms. Most metals' empty p shells aren't projected on, so their neighbours' counts and shares take in part of that weight.", "The empty d shell of Sr is projected on for the shares, and not for the counts.", "The d shell of Sr is wide enough to take in part of the neighbours' states, so its weight at the Fermi level can be too high.", "These states are calculated without spin–orbit coupling, which would split Ta 5d."], "values": {"filled_shells": {"Ta 5d": {"electrons_per_atom": 2.9, "centre_eV": -5.99, "lower_mark_eV": -9.1, "upper_mark_eV": -0.3}, "O 2p": {"electrons_per_atom": 5.1, "centre_eV": -6.87, "lower_mark_eV": -8.9, "upper_mark_eV": -5.3}}, "states_at_the_fermi_level_per_eV_per_atom": 0.24, "mean_states_per_eV_per_atom_in_ranges_from_the_fermi_level": {"−1.5 to 0 eV": 0.13, "−0.3 to 0 eV": 0.23, "0 to 0.3 eV": 0.26, "0 to 1.5 eV": 0.4}, "shares_at_the_fermi_level_percent": {"Ta 5d": 80, "O 2p": 12, "Sr 4d": 6, "the rest": 2}, "states_at_the_fermi_level_per_eV_per_atom_of_its_element": {"Sr 4d": 0.068, "Ta 5d": 0.95, "O 2p": 0.05}}, "structure": {"cell": {"a": 5.68, "b": 8.082, "c": 5.686}, "sites": [["Sr", "4c", 0.005, 0.25, 0.4997], ["Ta", "4a", 0, 0, 0], ["O", "4c", 0.4988, 0.25, 0.4864], ["O", "8d", 0.2256, 0.5068, 0.2743]], "relaxed_in": "r²SCAN", "starting_structure": "a calculated one from the Open Quantum Materials Database"}, "ground_state": {"method": "r²SCAN", "program": "our DFT code", "energy_above_hull_meV_per_atom": 72, "magnetic_order": "none"}, "notes_on_the_results": {"notes": ["Within 1.5 eV of the Fermi level the density of states, per eV and atom and averaged over about 0.1 eV, is highest (0.78) at +1.45 eV. Unaveraged, it is under 0.002, as in a gap or a very light band, from about −4.77 to −1.32 eV."]}, "run_times": {"this_property": ["Our DFT code, r²SCAN single point with density of states, 2 runs (20 atoms, 180 k-points, 1,152-point k-mesh for the density of states): 43 to 46 s each on 16 vCPUs (AMD EPYC).", "Of these, the runs added for the analysis of the shells (methods run: r²SCAN) used 12 vCPU-minutes.", "Of these, the runs added for the analysis of the Fermi level (methods run: r²SCAN) used 11 vCPU-minutes.", "A calculation may also rest on runs that weren't added for it."]}}